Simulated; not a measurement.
{"series": "Al(CH3)2Cl2* + RuCl3* → Ru(CH3)Cl3* + Al(CH3)Cl2*, on the clean faces of conductors", "what_changes": "the face", "about": "These values are gathered from the members' own records, and the series may have further members that aren't given here. A pair of members is compared in the methods that have both. The methods disagree on it if two put it in opposite orders, each by more than any stated margin, and it's otherwise too close to tell if one is within that margin. Signs are counted likewise. A percentage is null where the mean size is within the margin. Agreement between methods doesn't show that they're right.", "quantities": [{"quantity": "the reaction's energy, in eV", "methods_and_checks": ["Plane-wave PAW DFT. rev-vdW-DF2 made the structures and vibrations, from starts that learned potentials proposed, and r²SCAN+rVV10, optB88-vdW and RPBE are single points on those structures. optB88-vdW is close kin to rev-vdW-DF2, so their agreement shows little, and RPBE has no dispersion, so it binds large fragments too weakly. A star marks what is adsorbed. Each fragment is alone in its cell on a clean face, where a film that grows is crowded and rough. Energies are electronic, with no zero-point energy unless they say so. Against 9 binding energies of H, O and small molecules on Ru, Rh and Ir, derived from measurements, the mean absolute error was 0.33 eV (29% of the mean size) in rev-vdW-DF2, 0.49 (43%) in r²SCAN+rVV10, 0.33 (29%) in optB88-vdW and 0.29 (25%) in RPBE. In rev-vdW-DF2, all of them were too strong. RPBE's error is mostly that of NH₃ and two alkanes, which it binds too weakly or not at all. In rev-vdW-DF2, 7 differences between them of over 0.2 eV (0.61 on average) were 25% off, and 100% had the right sign. So rev-vdW-DF2 missed our pass mark (0.2 eV and 25%, with differences under 50% off and 85% right in sign). Trends between faces are barely tested. No measured case had a halogen, a precursor or a large ligand, or was on Mo or a compound. In all 26 whole reactions that were checked against tabulated enthalpies (of metal halides, carbonyls and RuO₄), all four methods put the way from the gaseous precursor to the film too far uphill, by a mean 1.6 to 1.9 eV a molecule (47% to 57% of the mean size). Their spread doesn't show this error, and how it's shared among the steps is unknown."], "members": [{"member": "RuAl(100)", "note": "RuCl3* is 0.34 eV higher in rev-vdW-DF2 in the lowest pose found with no bond past the usual limit.", "rev-vdW-DF2": -0.42, "r²SCAN+rVV10": -0.5, "optB88-vdW": -0.44, "RPBE": -0.45}, {"member": "RuAl(110)", "note": "Al(CH3)2Cl2* is 0.29 eV higher in rev-vdW-DF2 in the lowest pose found with no bond past the usual limit.", "rev-vdW-DF2": -0.93, "r²SCAN+rVV10": -1.04, "optB88-vdW": -1.02, "RPBE": -1.16}], "agreement": {"margin": 0.05, "all methods but RPBE": {"on_each_member's_sign": {"agree": 2, "disagree": 0}, "on_each_pair's_order": {"agree": 1, "disagree": 0}}, "all methods": {"on_each_member's_sign": {"agree": 2, "disagree": 0}, "on_each_pair's_order": {"agree": 1, "disagree": 0}}, "r²SCAN+rVV10 against rev-vdW-DF2": {"on_each_member's_sign": {"agree": 2, "disagree": 0}, "on_each_pair's_order": {"agree": 1, "disagree": 0}, "mean_difference": -0.095, "mean_absolute_difference_as_percent_of_the_mean_size": 14.1, "mean_absolute_difference_in_changes_between_members_as_percent_of_their_mean_size": 5.9}, "optB88-vdW against rev-vdW-DF2": {"on_each_member's_sign": {"agree": 2, "disagree": 0}, "on_each_pair's_order": {"agree": 1, "disagree": 0}, "mean_difference": -0.055, "mean_absolute_difference_as_percent_of_the_mean_size": 8.1, "mean_absolute_difference_in_changes_between_members_as_percent_of_their_mean_size": 13.7}, "RPBE against rev-vdW-DF2": {"on_each_member's_sign": {"agree": 2, "disagree": 0}, "on_each_pair's_order": {"agree": 1, "disagree": 0}, "mean_difference": -0.13, "mean_absolute_difference_as_percent_of_the_mean_size": 19.3, "mean_absolute_difference_in_changes_between_members_as_percent_of_their_mean_size": 39.2}}}, {"quantity": "the barrier, as the rise from the reactants to the highest of them, the top and the products, in eV", "methods_and_checks": ["Plane-wave PAW DFT. rev-vdW-DF2 made the structures and vibrations, from starts that learned potentials proposed, and r²SCAN+rVV10, optB88-vdW and RPBE are single points on those structures. optB88-vdW is close kin to rev-vdW-DF2, so their agreement shows little, and RPBE has no dispersion, so it binds large fragments too weakly. A star marks what is adsorbed. Each fragment is alone in its cell on a clean face, where a film that grows is crowded and rough. Energies are electronic, with no zero-point energy unless they say so. Against 15 barriers of small molecules on Ru, Rh, Ir and NiAl, derived from measurements (three are those of functionals that match molecular beams, one of them RPBE), the mean absolute error was 0.41 eV (46% of the mean size) in rev-vdW-DF2, 0.50 (55%) in r²SCAN+rVV10, 0.35 (39%) in optB88-vdW and 0.16 (18%) in RPBE. On average rev-vdW-DF2 put the 7 from the gas 0.56 eV (77%) too low, the 5 splittings on the surface 0.29 eV (31%) too low and the 3 recombinations 0.28 eV (22%) too high. In rev-vdW-DF2, 29 differences between them of over 0.2 eV (0.87 on average) were 58% off, and 86% had the right sign. So rev-vdW-DF2 missed our pass mark (0.2 eV and 25%, with differences under 50% off and 85% right in sign). RPBE met it. Trends between faces are barely tested. No measured case had a halogen, a precursor or a large ligand, or was on Mo or a silicide. In all 26 whole reactions that were checked against tabulated enthalpies (of metal halides, carbonyls and RuO₄), all four methods put the way from the gaseous precursor to the film too far uphill, by a mean 1.6 to 1.9 eV a molecule (47% to 57% of the mean size). Their spread doesn't show this error, and how it's shared among the steps is unknown."], "members": [{"member": "RuAl(100)", "note": "On the lowest proposed path DFT couldn't converge this step's saddle, so the barrier is only an estimate, which may be too high or too low. RuCl3* is 0.34 eV higher in rev-vdW-DF2 in the lowest pose found with no bond past the usual limit. ", "rev-vdW-DF2": 1.0, "r²SCAN+rVV10": 0.96, "optB88-vdW": 0.98, "RPBE": 1.13}, {"member": "RuAl(110)", "note": "On the lowest proposed path DFT couldn't converge this step's saddle, so the barrier is only an estimate, which may be too high or too low. Al(CH3)2Cl2* is 0.29 eV higher in rev-vdW-DF2 in the lowest pose found with no bond past the usual limit. ", "rev-vdW-DF2": 0.06, "r²SCAN+rVV10": 0.01, "optB88-vdW": 0.0, "RPBE": 0.14}], "agreement": {"margin": 0.05, "all methods but RPBE": {"on_each_member's_sign": {"agree": 1, "disagree": 0, "too_close_to_tell": 1}, "on_each_pair's_order": {"agree": 1, "disagree": 0}}, "all methods": {"on_each_member's_sign": {"agree": 1, "disagree": 0, "too_close_to_tell": 1}, "on_each_pair's_order": {"agree": 1, "disagree": 0}}, "r²SCAN+rVV10 against rev-vdW-DF2": {"on_each_member's_sign": {"agree": 1, "disagree": 0, "too_close_to_tell": 1}, "on_each_pair's_order": {"agree": 1, "disagree": 0}, "mean_difference": -0.045, "mean_absolute_difference_as_percent_of_the_mean_size": 8.5, "mean_absolute_difference_in_changes_between_members_as_percent_of_their_mean_size": 1.1}, "optB88-vdW against rev-vdW-DF2": {"on_each_member's_sign": {"agree": 1, "disagree": 0, "too_close_to_tell": 1}, "on_each_pair's_order": {"agree": 1, "disagree": 0}, "mean_difference": -0.04, "mean_absolute_difference_as_percent_of_the_mean_size": 7.5, "mean_absolute_difference_in_changes_between_members_as_percent_of_their_mean_size": 4.3}, "RPBE against rev-vdW-DF2": {"on_each_member's_sign": {"agree": 2, "disagree": 0}, "on_each_pair's_order": {"agree": 1, "disagree": 0}, "mean_difference": 0.105, "mean_absolute_difference_as_percent_of_the_mean_size": 19.8, "mean_absolute_difference_in_changes_between_members_as_percent_of_their_mean_size": 5.3}}}]}